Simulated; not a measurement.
{"formula": "Ag2BeSnS4", "space_group": "I-4", "property": "second-order optical susceptibility", "method": {"name": "r²SCAN perturbation theory to third order, for the electrons at low frequency with the ions held", "program": "The DFT code, with our own scripts for the figures over directions", "known_error": "In our tests on CdTe, ZnGeP₂, GaAs and ZnO, whose gaps in r²SCAN are under 1.5 eV, the largest entries were 1.2, 1.2, 1.35 and 3.2 times those measured with infrared light (ZnO's by Zu et al., arXiv:2304.14532), and a smaller entry was far rougher."}, "notes": ["The response has local fields but no excitons, and keeps r²SCAN's own gap, which is about 1.4 eV on its k-mesh, though a mesh can miss the band edges.", "d is half of χ⁽²⁾, in Voigt's notation with x, y and z along a, b and c. Symmetry, and Kleinman's at low frequency, gives the entries that aren't listed, and all change sign in the inverted crystal.", "A powder's d is Kurtz and Perry's root mean square over orientations, which ignores phase matching. The largest d is a size, without its sign.", "The values leave out spin–orbit coupling.", "The remaining notes are on the crystal's structure and ground state.", "r²SCAN puts Cu's and Ag's filled d levels too high, so such a compound's gap is typically 0.6 to 1.1 eV too narrow, and can close."], "structure": {"cell": {"a": 5.734, "c": 10.32}, "sites": [["Ag", "2a", 0, 0, 0], ["Ag", "2c", 0, 0.5, 0.25], ["Be", "2b", 0, 0, 0.5], ["Sn", "2d", 0, 0.5, 0.75], ["S", "8g", 0.2079, 0.2273, 0.6133]], "relaxed_in": "r²SCAN", "starting_structure": "a calculated one from the Alexandria database"}, "values": {"powder_d_pm_per_V": 36.5, "largest_d_with_pump_and_harmonic_polarised_alike_pm_per_V": 49.9, "light_polarised_for_that_d": "at θ = 55° from z and φ = 18° from x", "d_pm_per_V": {"d31": 35.1, "d14": 25.2}, "refractive_indices_for_light_polarised": {"across c": 2.592, "along c": 2.557}, "miller_ratio_pm_per_V": 0.201}, "ground_state": {"method": "r²SCAN", "program": "dft", "energy_above_hull_meV_per_atom": 2, "magnetic_order": "none"}, "notes_on_the_results": {"notes": ["Miller's ratio is the powder's d over the cube of the mean linear susceptibility. The run bounds its own numerical error at 0.01 pm/V in an entry of d."]}, "run_times": {"this_property": ["r²SCAN DFPT Raman tensors and χ⁽²⁾ with their ground state (8 atoms, 4×4×4 k-mesh, 7×7×7 k-mesh for the density and further k-points of its own for the field's response): 4.3 min on 16 vCPUs (AMD EPYC)."]}}